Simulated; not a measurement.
{"formula": "HfRuGa2", "space_group": "P2_1/m", "property": "orbital make-up of the electronic states", "method": {"name": "r²SCAN, with Löwdin's projections of the states", "program": "our DFT code", "known_error": "In our tests on 61 crystals, our DFT code and VASP agreed within 0.05 eV on a centre and 1 point on a share nine times in ten, but another choice of orbitals often changes a share by 10 to 60% of itself, and typically moves a centre by 0.1 eV, or by 0.3 for an early metal's d and 0.7 for a metal's p."}, "notes": ["Our DFT code projects the states on free atoms' orbitals, made orthogonal by Löwdin's method, and our own script averages over energy, so counts and shares are approximate.", "A shell's centre is the mean energy of the middle 80% of its filled states, over all its element's atoms, and its marks are the means around their 10% and 90% points. Its count includes its share of the bonds, so a formally empty shell has one too.", "Energies are from the Fermi level, and states are counted down to −12 eV, or −17 for Hf 5d, Ga 4s and Ga 4p. A shell may have gaps between its marks, so its centre is a mean and needn't be a level. Weight in a distant band can pull a mark far out, and the centre too.", "Densities of states are of both spins, and are converged to about 5%, except beside narrow peaks and in dips. Those at the Fermi level are averaged over about 0.1 eV, so beside a steep edge they take in its tail.", "The rest of the states lies in shells that aren't named, such as most elements' outer s, or in no orbital, as between the atoms. Most metals' empty p shells aren't projected on, so their neighbours' counts and shares take in part of that weight.", "These states are calculated without spin–orbit coupling, which would split Hf 5d."], "structure": {"cell": {"a": 4.334, "b": 6.077, "c": 5.223, "beta": 109.49}, "sites": [["Hf", "2e", 0.0618, 0.25, 0.1556], ["Ru", "2e", 0.859, 0.25, 0.6051], ["Ga", "4f", 0.4097, 0.0459, 0.7398]], "relaxed_in": "r²SCAN", "starting_structure": "a calculated one from the Alexandria database"}, "values": {"filled_shells": {"Hf 5d": {"electrons_per_atom": 2.9, "centre_eV": -2.81, "lower_mark_eV": -6.7, "upper_mark_eV": -0.7}, "Ru 4d": {"electrons_per_atom": 7.4, "centre_eV": -2.58, "lower_mark_eV": -4.7, "upper_mark_eV": -0.9}, "Ga 4s": {"electrons_per_atom": 1.0, "centre_eV": -7.43, "lower_mark_eV": -10.0, "upper_mark_eV": -3.2}, "Ga 4p": {"electrons_per_atom": 2.2, "centre_eV": -3.74, "lower_mark_eV": -8.0, "upper_mark_eV": -1.0}}, "states_at_the_fermi_level_per_eV_per_atom": 0.48, "mean_states_per_eV_per_atom_in_ranges_from_the_fermi_level": {"−1.5 to 0 eV": 0.56, "−0.3 to 0 eV": 0.38, "0 to 0.3 eV": 0.59, "0 to 1.5 eV": 0.48}, "shares_at_the_fermi_level_percent": {"Ru 4d": 42, "Hf 5d": 30, "Ga 4p": 20, "Ga 4s": 3, "the rest": 5}, "states_at_the_fermi_level_per_eV_per_atom_of_its_element": {"Hf 5d": 0.57, "Ru 4d": 0.8, "Ga 4s": 0.025, "Ga 4p": 0.2}}, "ground_state": {"method": "r²SCAN", "program": "our DFT code", "energy_above_hull_meV_per_atom": 82, "magnetic_order": "none"}, "notes_on_the_results": {"notes": ["Within 1.5 eV of the Fermi level the density of states, per eV and atom and averaged over about 0.1 eV, is highest (0.83) at −1.45 eV. Within 1.5 eV of the Fermi level it is lowest (0.26) at +0.75 eV."]}, "run_times": {"this_property": ["Our DFT code, r²SCAN single point with density of states (8 atoms, 378 k-points, 2,288-point k-mesh for the density of states): 38 s on 16 vCPUs (AMD EPYC)."]}}